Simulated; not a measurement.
{"material": "amorphous SiO₂/largely crystalline HfO₂ with an oxide layer of 50% Dy and 50% Pa", "family": "dipole layers between amorphous silica and largely crystalline hafnia", "design": {"dopant": "Dy", "codopant": "Pa", "share": 50}, "added_cations_1e14_per_cm2": {"Dy": 3.63, "Pa": 3.63}, "method": "Learned potentials made this structure. NEP89 quenched the two films, and PET-MAD relaxed them, and then, with every mass set to 25 u, melted the middle of the stack at 5000 K, held it at 3200 K for 4.5 ps, cooled it to 1400 K in 9 ps and then to 100 K, and relaxed it. r²SCAN in our DFT code at 500 eV (PAW, Γ point, dipole correction) then relaxed it for up to 12 steps, towards 0.12 eV/Å. Atoms tagged 0 stayed where the potentials put them, and those tagged 2 moved as one body. The undoped stacks' and crystalline oxides' values were calculated beforehand in our DFT code, with the same PAW files. A threshold shift is the vacuum step of a blank, which is the same stack with a layer of HfO₂, less this stack's. The learned potential is poor for open 4f shells, so it melted Y in place of Dy, and only the DFT relaxation tells the two apart. There Dy is trivalent, with its 4f electrons held in the core, so their levels are left out of the gap.", "check_against_measurements": "This method missed its check: for six elements, differences between mean shifts were 0.32 V off, where 0.25 was allowed and predicting no change gives 0.44. That supports a large change's direction, and not its size. The other quantities are unchecked. Measured with Dy alone, in other stacks: about −0.25 V from a 1 nm cap, of which an unknown share reached the interface (Van Elshocht et al., Journal of Vacuum Science and Technology B 27, 209, 2009). No measured shift was compared for Pa.", "limits": "There is no silicon channel, gate metal or fixed charge, and the layer was put at the interface by hand. The potentials have no explicit long-range electrostatics. PET-MAD's energies favour large dipoles more than r²SCAN's do, so it probably exaggerates differences between layers. The slab's free faces can set its gap. The melt's height is fixed by an assumed volume for each oxide, which the added thickness mostly repeats.", "note": "This is one small glass. Its step scatters from glass to glass by 0.6 to 1.2 V, depending on the layer, so only the mean of many is a prediction. A state's shares are as our DFT code divides it among the atoms, and another division would give other shares.", "caution": "Some of these results are doubtful; see the notes after them.", "zero_of_the_shifts": "The blank only adds HfO₂ to HfO₂, which should shift nothing, yet its vacuum step lies 0.26 ± 0.05 V from that of the stack with no layer, for an unknown cause. So the zero of these shifts is unsure by about that much, and those from the blank were mostly more negative than the measured ones. This layer's mean shift is negative from the blank and positive from the stack with no layer, so the calculation doesn't show which way it moves a threshold.", "threshold_shift_of_all_cells_V": {"mean": -0.192, "standard_error": 0.068, "cells": 128, "mean_from_the_stack_with_no_layer": 0.073}, "r2SCAN": {"vacuum_step_hafnia_less_silica_eV": 0.469, "slab_gap_eV": 2.713, "highest_filled_state_shares": {"Si": 0.0, "O": 0.95, "Hf": 0.04, "Dy": 0.0, "Pa": 0.0}, "lowest_empty_state_shares": {"Si": 0.0, "O": 0.12, "Hf": 0.02, "Dy": 0.0, "Pa": 0.86}, "threshold_shift_V": -2.552, "largest_force_left_eV_per_angstrom": 0.116, "dopants": {"Dy": {"effective_coordination_number": 5.2, "oxygen_bond_angstrom": 2.256, "share_of_its_oxygens_on_Si": 0.63, "share_of_its_oxygens_on_Hf": 0.53}, "Pa": {"effective_coordination_number": 5.15, "oxygen_bond_angstrom": 2.158, "share_of_its_oxygens_on_Si": 0.23, "share_of_its_oxygens_on_Hf": 0.73}}, "Si_O_Si_bridges": 40, "oxygens_on_one_Si": 16, "O_O_bonds": 0}, "structure_from_the_learned_potentials": {"cell_angstrom": [10.5, 10.5, 29.0], "elements": "Si Si Si O O Si O Si O O O O O Si O Si O Si O O O Si O O Si O O O O O Si Si Si O Si Si O Si O O O O Si O Si O O O O O Si Si O O O Si Si O O O Si O O Si O O O O O O O O Hf O O O Hf O O O O O O O O O O O Hf Hf O O O O Hf O Hf Hf Hf Hf Hf O O O O Hf O Hf O Hf Hf O O O O Hf O O Hf O Hf Hf Hf O O Hf Hf O Hf Hf O O O O Hf O O O O O O O O O O O O O O Dy Pa Dy O O O O O O O O Dy O Dy Pa Pa O Pa O", "tags": "100000100111101010100010000011111100110000011010001111111110111101101000122212212212222111111221112121211212122211211122211221112212212111221221111111111111111111111111", "positions_angstrom": [[4.904, 5.852, 11.584], [4.351, 6.326, 8.585], [2.448, 8.462, 7.736], [2.838, 4.144, 5.896], [7.627, 9.33, 5.038], [5.653, 1.527, 7.486], [5.13, 0.684, 8.772], [7.677, 0.293, 5.733], [6.146, 0.677, 6.166], [0.555, 5.716, 12.771], [1.706, 9.49, 15.256], [4.116, 6.245, 10.193], [6.542, 5.734, 11.338], [7.079, 5.138, 5.838], [9.594, 0.707, 11.996], [1.261, 4.443, 6.146], [0.215, 5.702, 10.059], [0.442, 7.311, 6.087], [2.962, 10.08, 10.508], [1.574, 8.473, 6.353], [0.241, 3.421, 5.345], [9.214, 2.897, 5.661], [8.654, 2.27, 13.959], [8.537, 1.519, 5.002], [8.112, 7.9, 5.668], [5.745, 7.101, 8.427], [7.882, 7.853, 7.289], [10.353, 6.924, 7.538], [8.96, 4.823, 11.466], [0.038, 3.189, 12.447], [1.576, 9.141, 10.486], [10.056, 0.773, 10.46], [8.117, 6.21, 11.167], [8.821, 9.71, 14.278], [7.291, 6.694, 8.278], [4.309, 4.074, 6.575], [2.731, 1.897, 12.132], [0.436, 5.474, 14.419], [3.362, 9.729, 8.084], [4.557, 2.524, 6.887], [8.149, 4.062, 5.277], [8.451, 0.153, 7.151], [8.473, 1.536, 8.019], [0.181, 9.848, 10.046], [3.609, 0.414, 9.228], [7.405, 5.312, 7.43], [1.699, 8.131, 9.191], [3.285, 7.091, 7.65], [7.002, 2.208, 8.089], [9.685, 7.836, 5.234], [4.524, 7.727, 14.119], [0.209, 4.612, 11.575], [8.189, 6.603, 9.58], [4.557, 4.391, 12.149], [6.947, 2.353, 11.36], [9.978, 1.832, 13.137], [2.107, 2.472, 10.744], [8.852, 1.169, 9.51], [1.74, 4.053, 10.946], [4.376, 4.826, 8.009], [8.276, 10.25, 15.674], [8.589, 7.416, 12.061], [5.239, 2.285, 17.851], [0.371, 5.735, 8.529], [0.984, 4.418, 7.766], [3.051, 1.93, 9.48], [4.6, 6.98, 12.681], [9.368, 2.627, 7.259], [4.249, 3.845, 15.807], [7.318, 6.586, 5.104], [1.026, 5.926, 5.508], [5.529, 4.662, 5.649], [0.248, 9.853, 19.609], [3.71, 6.39, 22.175], [6.197, 1.144, 23.934], [3.71, 9.889, 22.177], [9.054, 3.056, 15.993], [6.239, 6.39, 21.978], [0.992, 6.386, 21.999], [0.87, 6.023, 17.257], [6.196, 4.641, 23.932], [3.397, 1.136, 23.995], [1.674, 4.265, 19.035], [8.637, 8.138, 23.998], [0.951, 4.636, 23.955], [6.197, 8.146, 23.928], [8.966, 2.883, 22.183], [2.577, 2.327, 17.745], [4.014, 9.894, 19.511], [5.333, 1.9, 15.887], [8.26, 8.855, 16.625], [10.043, 4.606, 20.435], [7.445, 1.695, 19.895], [6.239, 9.897, 21.974], [2.248, 6.387, 23.578], [7.121, 4.173, 19.235], [0.593, 6.196, 19.608], [7.235, 10.299, 20.132], [10.084, 1.135, 22.478], [5.669, 2.892, 19.646], [7.49, 9.888, 23.562], [3.712, 9.234, 17.565], [0.993, 9.888, 21.997], [5.37, 2.363, 13.885], [4.627, 8.172, 20.326], [2.248, 2.885, 23.578], [1.862, 4.832, 14.903], [10.081, 4.634, 22.48], [3.298, 1.371, 15.117], [7.489, 6.388, 23.565], [2.248, 9.887, 23.579], [8.966, 9.886, 22.181], [2.428, 7.148, 19.174], [3.628, 5.692, 17.44], [6.241, 2.886, 21.975], [8.769, 3.253, 19.696], [5.974, 9.869, 18.743], [0.578, 8.731, 17.727], [7.489, 2.884, 23.564], [3.397, 8.137, 23.994], [4.828, 4.639, 22.459], [2.249, 4.23, 17.02], [9.42, 7.142, 16.947], [0.994, 2.881, 21.996], [3.712, 2.888, 22.179], [4.284, 6.364, 19.327], [1.468, 2.225, 19.46], [7.91, 5.942, 16.441], [4.827, 8.141, 22.457], [4.829, 1.139, 22.458], [4.888, 1.049, 20.371], [0.953, 8.138, 23.955], [8.635, 4.634, 23.996], [0.103, 8.053, 20.43], [10.082, 8.137, 22.48], [4.593, 4.575, 20.221], [10.213, 1.372, 20.361], [2.272, 0.335, 19.825], [0.953, 1.139, 23.955], [8.639, 1.134, 23.997], [9.35, 6.583, 18.736], [8.967, 6.387, 22.186], [3.396, 4.639, 23.993], [9.662, 4.611, 14.866], [0.699, 1.853, 10.238], [0.529, 0.901, 18.154], [0.09, 7.026, 14.977], [5.697, 7.336, 15.195], [9.23, 0.96, 16.204], [5.993, 8.751, 16.897], [5.986, 5.264, 16.281], [2.761, 10.449, 13.333], [8.813, 9.673, 19.303], [6.669, 0.235, 15.832], [0.697, 1.125, 13.952], [5.773, 6.811, 18.011], [4.438, 9.302, 13.889], [0.725, 2.898, 16.087], [1.451, 8.811, 12.058], [3.213, 7.215, 14.968], [3.36, 3.417, 13.719], [9.463, 3.283, 17.926], [10.041, 8.385, 13.226], [2.204, 7.777, 16.733], [6.888, 3.496, 12.791], [7.007, 3.179, 16.087], [1.282, 0.914, 16.193], [6.491, 4.961, 14.169]]}, "structure_after_r2SCAN": {"cell_angstrom": [10.5, 10.5, 29.0], "elements": "Si Si Si O O Si O Si O O O O O Si O Si O Si O O O Si O O Si O O O O O Si Si Si O Si Si O Si O O O O Si O Si O O O O O Si Si O O O Si Si O O O Si O O Si O O O O O O O O Hf O O O Hf O O O O O O O O O O O Hf Hf O O O O Hf O Hf Hf Hf Hf Hf O O O O Hf O Hf O Hf Hf O O O O Hf O O Hf O Hf Hf Hf O O Hf Hf O Hf Hf O O O O Hf O O O O O O O O O O O O O O Dy Pa Dy O O O O O O O O Dy O Dy Pa Pa O Pa O", "tags": "100000100111101010100010000011111100110000011010001111111110111101101000122212212212222111111221112121211212122211211122211221112212212111221221111111111111111111111111", "positions_angstrom": [[4.862, 5.817, 11.568], [4.351, 6.326, 8.585], [2.448, 8.462, 7.736], [2.838, 4.144, 5.896], [7.627, 9.33, 5.038], [5.653, 1.527, 7.486], [5.125, 0.687, 8.768], [7.677, 0.293, 5.733], [6.146, 0.677, 6.166], [0.478, 5.69, 12.743], [1.541, 9.424, 15.16], [4.097, 6.244, 10.177], [6.51, 5.676, 11.354], [7.079, 5.138, 5.838], [9.584, 0.68, 11.917], [1.261, 4.443, 6.146], [0.194, 5.699, 10.054], [0.442, 7.311, 6.087], [2.994, 10.045, 10.512], [1.574, 8.473, 6.353], [0.241, 3.421, 5.345], [9.214, 2.897, 5.661], [8.607, 2.245, 13.865], [8.537, 1.519, 5.002], [8.112, 7.9, 5.668], [5.745, 7.101, 8.427], [7.882, 7.853, 7.289], [10.353, 6.924, 7.538], [8.933, 4.753, 11.409], [0.044, 3.153, 12.434], [1.586, 9.134, 10.46], [10.063, 0.784, 10.398], [8.089, 6.148, 11.167], [8.6, 9.652, 14.126], [7.291, 6.694, 8.278], [4.309, 4.074, 6.575], [2.636, 1.855, 12.079], [0.312, 5.432, 14.375], [3.362, 9.729, 8.084], [4.557, 2.524, 6.887], [8.149, 4.062, 5.277], [8.451, 0.153, 7.151], [8.473, 1.536, 8.019], [0.259, 9.907, 9.943], [3.61, 0.402, 9.235], [7.405, 5.312, 7.43], [1.703, 8.107, 9.181], [3.285, 7.091, 7.65], [7.002, 2.208, 8.089], [9.685, 7.836, 5.234], [4.337, 7.666, 14.076], [0.166, 4.582, 11.556], [8.16, 6.588, 9.591], [4.458, 4.355, 12.082], [6.837, 2.403, 11.293], [9.938, 1.792, 13.074], [2.054, 2.474, 10.7], [8.817, 1.125, 9.493], [1.714, 4.057, 10.932], [4.376, 4.826, 8.009], [8.099, 10.149, 15.554], [8.578, 7.336, 12.075], [5.002, 2.068, 17.727], [0.37, 5.735, 8.531], [0.984, 4.418, 7.766], [3.008, 1.902, 9.453], [4.554, 6.972, 12.628], [9.368, 2.627, 7.259], [4.062, 3.711, 15.77], [7.318, 6.586, 5.104], [1.026, 5.926, 5.508], [5.529, 4.662, 5.649], [-0.012, 9.702, 19.444], [3.388, 6.252, 22.023], [5.875, 1.006, 23.782], [3.388, 9.752, 22.025], [8.902, 2.964, 15.908], [5.918, 6.253, 21.825], [0.67, 6.248, 21.846], [0.666, 5.883, 17.148], [5.874, 4.504, 23.78], [3.076, 0.999, 23.843], [1.468, 4.148, 18.947], [8.315, 8.0, 23.846], [0.63, 4.499, 23.802], [5.875, 8.009, 23.775], [8.645, 2.746, 22.031], [2.314, 2.187, 17.645], [3.74, 9.782, 19.402], [5.167, 1.765, 15.772], [8.086, 8.746, 16.48], [9.75, 4.461, 20.28], [7.158, 1.548, 19.814], [5.917, 9.759, 21.821], [1.927, 6.25, 23.426], [6.856, 3.971, 18.948], [0.342, 6.059, 19.495], [7.037, 10.147, 20.042], [9.762, 0.997, 22.326], [5.397, 2.737, 19.51], [7.168, 9.751, 23.41], [3.483, 9.069, 17.458], [0.672, 9.751, 21.845], [5.202, 2.277, 13.768], [4.328, 8.05, 20.206], [1.927, 2.748, 23.426], [1.725, 4.768, 14.85], [9.76, 4.497, 22.328], [3.15, 1.274, 15.048], [7.168, 6.25, 23.413], [1.927, 9.75, 23.426], [8.644, 9.748, 22.029], [2.166, 7.025, 19.06], [3.399, 5.646, 17.293], [5.92, 2.749, 21.823], [8.489, 3.094, 19.562], [5.72, 9.734, 18.701], [0.356, 8.566, 17.561], [7.168, 2.747, 23.412], [3.075, 8.0, 23.842], [4.506, 4.502, 22.306], [2.041, 4.106, 16.938], [9.237, 7.018, 16.815], [0.672, 2.744, 21.844], [3.39, 2.751, 22.027], [4.032, 6.254, 19.233], [1.146, 2.099, 19.347], [7.663, 5.88, 16.336], [4.505, 8.004, 22.304], [4.507, 1.002, 22.306], [4.553, 0.955, 20.232], [0.631, 8.001, 23.803], [8.314, 4.497, 23.844], [-0.187, 7.916, 20.283], [9.761, 8.0, 22.328], [4.351, 4.44, 20.064], [9.9, 1.228, 20.208], [1.989, 0.228, 19.707], [0.631, 1.001, 23.803], [8.317, 0.996, 23.844], [9.115, 6.451, 18.594], [8.645, 6.249, 22.034], [3.074, 4.501, 23.841], [9.515, 4.616, 14.857], [0.63, 1.935, 10.14], [0.289, 0.726, 18.014], [0.005, 6.994, 14.928], [5.396, 7.195, 15.231], [9.074, 0.856, 16.064], [5.846, 8.631, 16.865], [5.782, 5.147, 16.247], [2.688, 10.395, 13.29], [8.56, 9.544, 19.11], [6.502, 0.123, 15.749], [0.607, 1.009, 13.877], [5.56, 6.702, 17.981], [4.364, 9.249, 13.893], [0.558, 2.802, 15.93], [1.391, 8.796, 12.011], [2.932, 7.176, 14.742], [3.238, 3.387, 13.657], [9.346, 3.072, 17.858], [9.995, 8.39, 13.221], [2.018, 7.616, 16.615], [6.755, 3.438, 12.791], [6.849, 3.058, 15.959], [1.133, 0.815, 16.114], [6.168, 4.886, 14.162]]}, "notes_on_the_results": {"known_limit": "Where our DFT code holds a lanthanide's 4f shell in the core, it uses pslibrary's PAW files with an added f projector. That projector was set by agreement with VASP, so a repeat in VASP isn't wholly independent. "}, "run_times": ["melt and quench of 2 cells with the learned potential PET-MAD, 64 runs (168 atoms): 2,068 to 5,717 s each on 4 vCPUs (AMD EPYC, Intel Xeon).", "r²SCAN relaxation in our DFT code, 128 runs (168 atoms): 324 to 1,745 s each on 16 vCPUs (AMD EPYC, Intel Xeon).", "HSE06 single point in our DFT code, 4 runs (168 atoms): 558 to 1,203 s each on 16 vCPUs (AMD EPYC, Intel Xeon)."]}